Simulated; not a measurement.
{"formula": "BaCdB2O5", "space_group": "C2", "property": "effective masses", "method": {"name": "r²SCAN without spin–orbit coupling or phonons, as the bare bands' conductivity masses, averaged over each edge's carriers at 300 K", "program": "The DFT code and BoltzTraP2 26.3.1", "known_error": "We have no test on bands as narrow as its holes', whose masses depend strongly on the functional, and whose real carriers often hop as small polarons, while in our tests the electrons' masses of 12 semiconductors were 8% off HSE06's."}, "notes": ["A carrier's mass is the harmonic mean over directions.", "The distance to the next band is the least at one k-point, among the states within 0.1 eV of the edge.", "Coordinates of k are in the reciprocal axes of the conventional cell.", "The remaining notes are on the crystal's structure and ground state.", "The gap in r²SCAN is typically 20 to 30% too narrow, by our tests."], "caution": "The crystal's structure or ground state is in some doubt; see the notes after the results.", "values": {"electron_mass_mₑ": 0.56, "electron_masses_by_direction_mₑ": {"at 17° from [101]": 0.5, "along b": 0.59, "at 11° from [10−1]": 0.62}, "electron_density_of_states_mass_mₑ": 0.56, "effective_density_of_conduction_states_at_300_K_per_cm3": 1e+19, "conduction_bottom_at": "Γ", "distance_to_the_next_conduction_band_eV": 2.66, "hole_mass_mₑ": 3.4, "hole_masses_by_direction_mₑ": {"at 12° from [10−1]": 2.2, "along b": 3.4, "at 17° from [101]": 7.9}, "hole_density_of_states_mass_mₑ": 5.4, "effective_density_of_valence_states_at_300_K_per_cm3": 3.2e+20, "valence_top_at": "near k = (0.33, 0, −0.48)", "distance_to_the_next_valence_band_eV": 0.2}, "structure": {"cell": {"a": 6.665, "b": 9.419, "c": 3.975, "beta": 93.66}, "sites": [["Ba", "2a", 0, 0, 0], ["Cd", "2b", 0, 0.399, 0.5], ["B", "4c", 0.1733, 0.699, 0.3747], ["O", "2b", 0, 0.7627, 0.5], ["O", "4c", 0.2143, 0.2816, 0.8236], ["O", "4c", 0.228, 0.5637, 0.4553]], "relaxed_in": "r²SCAN", "starting_structure": "a calculated one, made by putting other elements into a structure from the Materials Project or the Crystallography Open Database and relaxing it with the learned potential PET-OMat"}, "ground_state": {"method": "r²SCAN", "program": "dft", "energy_above_hull_meV_per_atom": 26, "magnetic_order": "none"}, "notes_on_the_results": {"notes": ["The remaining notes are on the crystal's structure and ground state.", "Another structure of this formula, one built by analogy with a form of SrCdB₂O₅, in space group C2/c, lies 24 meV per atom below the crystal."]}, "run_times": {"this_property": ["r²SCAN single point with band energies, 3 runs (9 atoms, 72 k-points): from 9 s (bands at 1 k-point) to 28 s (bands at 144 k-points) on 4 vCPUs (Intel Xeon), summing to 52 s.", "r²SCAN single point with band energies, 3 runs (9 atoms, 72 k-points): from 10 s (bands at 306 k-points) to 11 s (bands at 320 k-points) on 16 vCPUs (Intel Xeon), summing to 31 s.", "BoltzTraP2, band interpolation and Boltzmann transport (9 atoms, 3 bands, 537 irreducible k-points): 12 s on 4 vCPUs (AMD EPYC).", "Together these used 13 vCPU-minutes."]}}